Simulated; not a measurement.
{"formula": "V3Mo2Fe", "space_group": "P4/mmm", "property": "plasma frequency and Fermi velocity", "method": {"name": "r²SCAN", "program": "The DFT code and BoltzTraP2 26.3.1", "known_error": "In our tests on 28 metals, its plasma frequencies missed the measured ones by 13% in the median and were mostly too high, most of all in the magnets Fe and FeSn, at 1.7 and 2.6 times the measured."}, "notes": ["BoltzTraP2 interpolated the bands from 1984 irreducible k-points. The sums over the Fermi surface are at 300 K, without spin–orbit coupling. The plasma frequency is Drude's, unscreened. All electrons are taken to have one mean free path λ, which isn't calculated. Correlations that make electrons heavier are left out.", "These are the figures of the magnetic order that is given, and can change much with that order.", "The remaining notes are on the crystal's structure and ground state.", "r²SCAN puts the magnetic metals Cr, Fe and Co too low in energy beside many of their compounds, so one that has been made can seem unstable, most of all where that element is among its competing phases.", "r²SCAN can give a metal moments that are too large, or that the real one lacks, and can choose the wrong order."], "structure": {"cell": {"a": 3.038, "c": 8.992}, "sites": [["V", "1a", 0, 0, 0], ["V", "2g", 0, 0, 0.3388], ["Mo", "2h", 0.5, 0.5, 0.1713], ["Fe", "1d", 0.5, 0.5, 0.5]], "relaxed_in": "r²SCAN", "starting_structure": "a calculated one from the Alexandria database"}, "values": {"plasma_frequency_eV": 4.4, "rms_fermi_velocity_1e5_m_per_s": 4.53, "resistivity_times_mean_free_path_1e-16_ohm_m2": 12.7, "lowest_plasma_frequency_eV": 2.78, "highest_plasma_frequency_eV": 5.01, "resistivity_times_mean_free_path_along_best_axis_1e-16_ohm_m2": 9.76, "resistivity_times_mean_free_path_along_worst_axis_1e-16_ohm_m2": 31.3}, "ground_state": {"method": "r²SCAN", "program": "dft", "energy_above_hull_meV_per_atom": 27, "magnetic_order": "antiferromagnetic"}, "notes_on_the_results": {"notes": ["The plasma frequency is 5.01 eV in the ab plane and 2.78 along c, with a root mean square of 4.40. On their own k-mesh, these sums have 0.50 states per eV and atom at the Fermi level.", "The resistivity times λ is 9.76 × 10⁻¹⁶ Ω m² in the ab plane and 31.3 along c, with a harmonic mean of 12.7."]}, "run_times": {"this_property": ["r²SCAN single point with band energies, 13 runs (12 atoms, 512 k-points, spin-polarised): from 20 s (bands at 63 k-points) to 49 s (bands at 320 k-points) on 16 vCPUs (AMD EPYC), summing to 7.8 min.", "BoltzTraP2, band interpolation and Boltzmann transport, 5 runs (12 atoms, 24 bands): from 12 s (63 irreducible k-points) to 66 s (1,984 irreducible k-points) on 4 vCPUs (AMD EPYC), summing to 2.2 min.", "Together these used 2.2 vCPU-hours."]}}